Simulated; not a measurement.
{"formula": "TaFeSi", "space_group": "P-62m", "property": "magnetic ordering temperature, exchange couplings and magnons", "method": {"name": "r²SCAN linear response, with a classical Monte Carlo", "program": "The DFT code and UppASD 6.0.2"}, "notes": ["The spins are turned slightly, with all the electrons free to relax, and the energy is mapped on E = −Σ J e·e over pairs of unit vectors, so a positive J favours parallel spins.", "The model leaves out anisotropy, which can hold a collinear order against a small gain.", "The Curie–Weiss temperature is much rougher than an ordering temperature, and can have the wrong sign where couplings compete.", "A coupling's neighbours are the number of such pairs that an atom of its first site has, on average.", "The values leave out spin–orbit coupling.", "The remaining notes are on the crystal's structure and ground state.", "r²SCAN puts the magnetic metals Cr, Fe and Co too low in energy beside many of their compounds, so one that has been made can seem unstable, most of all where that element is among its competing phases.", "r²SCAN can give a metal moments that are too large, or that the real one lacks, and can choose the wrong order."], "caution": "Some of these results are doubtful; see the notes after them.", "structure": {"cell": {"a": 6.369, "c": 3.49}, "sites": [["Ta", "3f", 0.4108, 0, 0], ["Fe", "3g", 0.7483, 0, 0.5], ["Si", "1a", 0, 0, 0], ["Si", "2d", "1/3", "2/3", 0.5]], "relaxed_in": "r²SCAN", "starting_structure": "a calculated one from the Open Quantum Materials Database"}, "values": {"neel_temperature_K": null, "mean_field_temperature_K": null, "curie_weiss_temperature_K": -226, "model_keeps_the_order": false, "magnon_bandwidth_meV": null, "mean_spins_with_what_they_induce_μB": {"Fe": 1.99}, "chief_couplings": [{"pair": "Fe–Fe", "distance_Å": 2.78, "neighbours": 0.667, "spins": "parallel", "J_meV": 32.9}, {"pair": "Fe–Fe", "distance_Å": 2.78, "neighbours": 1.33, "spins": "parallel", "J_meV": 7.5}, {"pair": "Fe–Fe", "distance_Å": 3.49, "neighbours": 2, "spins": "parallel", "J_meV": 15.0}, {"pair": "Fe–Fe", "distance_Å": 4.2, "neighbours": 1.33, "spins": "opposed", "J_meV": -16.6}, {"pair": "Fe–Fe", "distance_Å": 4.2, "neighbours": 1.33, "spins": "opposed", "J_meV": -11.4}, {"pair": "Fe–Fe", "distance_Å": 4.2, "neighbours": 1.33, "spins": "parallel", "J_meV": -3.3}, {"pair": "Fe–Fe", "distance_Å": 4.46, "neighbours": 1.33, "spins": "parallel", "J_meV": 6.7}, {"pair": "Fe–Fe", "distance_Å": 4.46, "neighbours": 2.67, "spins": "parallel", "J_meV": 0.7}, {"pair": "Fe–Fe", "distance_Å": 5.46, "neighbours": 8, "spins": "67% opposed", "J_meV": -11.5}, {"pair": "Fe–Fe", "distance_Å": 6.37, "neighbours": 6, "spins": "67% opposed", "J_meV": {"from": -0.5, "to": 3.8}}, {"pair": "Fe–Fe", "distance_Å": 7.26, "neighbours": 12, "spins": "67% opposed", "J_meV": {"from": -3.0, "to": 2.7}}]}, "ground_state": {"method": "r²SCAN", "program": "dft", "energy_above_hull_meV_per_atom": 8, "magnetic_order": "antiferromagnetic"}, "notes_on_the_results": {"notes": ["In this calculation it is a metal.", "All of one atom's couplings add up to: Fe +135 meV. In such a sum each counts as positive where it favours this order. The model fades them out between 12 and 24 Å, and each sum is of the faded ones, though the chief couplings are given whole. Pairs that the crystal's symmetry relates have different couplings in this order, which no Heisenberg model on a rigid lattice would give. One cause may be that the order strains the cell, so that the pairs' lengths differ from those listed by up to 0.04 Å. The couplings are therefore averaged, and then add up to: Fe +111 meV. In the model, parallel spins lie 85 meV per spin above this order, with the structure held.", "Cooled in UppASD, the model ends in a spiral or canted state, 8.4 meV per spin below this order. That gain is 13.2% of the cooled state's energy. In that state the Fe–Fe pairs at 5.46 Å that are parallel in this order have a mean cosine of −0.50, and the Fe–Fe pairs at 5.46 Å that are opposed in this order have a mean cosine of −0.50. That is for the averaged couplings. With those that were calculated, a small turn lowers this order's energy.", "In a classical Monte Carlo (UppASD) the cooled state orders at 312 K, against 494 K in mean field. Since that state isn't the collinear order that was calculated, neither of its temperatures is given as a value. Couplings from small turns may not hold so far from the calculated order, so they suggest only that turning some spins would lower it.", "The response is on a k-mesh of 384 points, with a smearing of 0.1 eV.", "A metal's distant couplings converge slowly. In our test on 142 metals of up to 16 atoms, by the force theorem, a k-mesh 1.5 times as fine, with the couplings faded out by 36 Å, changed the mean-field temperature by a median 1%. It changed those stiffnesses and magnon speeds that we would give as values by a median 3%, and one in ten by over 14%, and it reversed the order's stability against small turns in 9 of the metals.", "The remaining notes are on the crystal's structure and ground state.", "The crystal lies 8 meV per atom above another structure of this formula, one from the Materials Project in space group Pnma.", "A non-collinear magnetic order, of which none was calculated, is likely to be lower.", "In its magnetic order, a distortion shifts atoms by up to 0.02 Å, which is averaged out in the structure that is given."]}, "run_times": {"this_property": ["r²SCAN single point (18 atoms, 64 k-points, spin-polarised, light settings): 21 s on 4 vCPUs (Intel Xeon).", "r²SCAN single point with exchange couplings (18 atoms, 384 k-points, spin-polarised): 39 min on 16 vCPUs (Intel Xeon).", "UppASD, classical Heisenberg Monte Carlo temperature scan with the model's ground state (6 spins and 4,278 couplings per cell, supercells of some thousands of spins): 6.1 min on 4 vCPUs (AMD EPYC).", "Together these used 11 vCPU-hours."]}}